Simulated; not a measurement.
{"formula": "BaYScO4", "space_group": "Pnma", "property": "refractive index and optical absorption", "method": {"name": "r²SCAN by independent particles, moved to HSE06's gap, without excitons, local fields, phonons or spin–orbit coupling", "program": "dft", "known_error": "In our tests on 54 crystals with direct gaps over 1.2 eV, it missed the refractive index measured below the gap by 3% on average, while Abbe numbers were about a quarter too high, and absorption near the edge was often only half the measured."}, "notes": ["Coordinates of k are in the reciprocal axes of the conventional cell.", "The remaining notes are on the crystal's structure and ground state.", "The gap in r²SCAN is typically 20 to 30% too narrow, by our tests."], "values": {"refractive_index_at_long_wavelengths": 1.97, "electronic_permittivity": 3.88, "refractive_index_at_589_nm": 2.01, "refractive_index_at_589_nm_by_polarisation": {"along a": 2.01, "along b": 2.0, "along c": 2.01}, "birefringence_at_long_wavelengths": 0.009, "birefringence_at_589_nm": 0.01, "abbe_number": 40, "onset_of_direct_absorption_at_1_per_μm_eV": 5.65, "onset_above_band_gap_eV": 0.37, "onset_of_direct_absorption_at_10_per_μm_eV": 6.11, "direct_absorption_at_589_nm_per_μm": 0, "efficiency_of_an_ideal_solar_cell_0.5_μm_thick_by_direct_absorption_percent": 0.0}, "structure": {"cell": {"a": 13.51, "b": 5.786, "c": 10.472}, "sites": [["Ba", "4c", 0.0897, 0.25, 0.1081], ["Ba", "4c", 0.2874, 0.25, 0.8314], ["Y", "4c", 0.0822, 0.25, 0.4822], ["Y", "4c", 0.3576, 0.25, 0.1869], ["Sc", "4c", 0.0312, 0.25, 0.7811], ["Sc", "4c", 0.3074, 0.25, 0.4758], ["O", "4c", 0.2054, 0.25, 0.3129], ["O", "4c", 0.4079, 0.25, 0.6239], ["O", "8d", 0.0094, 0.0046, 0.6362], ["O", "8d", 0.1142, 0.5008, 0.8665], ["O", "8d", 0.212, 0.0054, 0.554]], "relaxed_in": "r²SCAN", "starting_structure": "a guess, made by putting other elements into another crystal's structure, and relaxing or resizing it with learned potentials"}, "ground_state": {"method": "r²SCAN", "program": "dft", "energy_above_hull_meV_per_atom": 0, "magnetic_order": "none"}, "notes_on_the_results": {"notes": ["Every transition is moved up by 1.05 eV, which makes the least direct gap 5.29 eV, as in HSE06. That is also its band gap, to within 0.02 eV.", "The transition across r²SCAN's least direct gap, at a point near k = (0.33, 0, 0), is forbidden or nearly so: its Kane energy 2|p|²/m is under 0.01 eV. The first transition at that point whose mean Kane energy is 1 eV or more lies 0.84 eV higher.", "Direct absorption that is under 1 per μm, but can still matter in a thick piece, begins at the least direct gap of 5.29 eV.", "The polarisations' onsets lie close together: their spread, from where one reaches 1 per μm to where all do, is 0.04 eV.", "Up to 12 eV, the mean ε₂, smoothed by 0.1 eV, has peaks of 5.3 at 7.6 eV and 6.3 at 9.6 eV.", "The onsets share the error of HSE06's gap. In our tests on crystals other than halides to which it gave 4 to 6 eV, HSE06 missed 14 measured band gaps by 0.4 eV on average, nearly always too narrow, and 28 edges of absorption by as much, either way."]}, "run_times": {"this_property": ["HSE06 single point with band energies (56 atoms, 8 k-points, bands at 6 k-points): 42 s on 32 vCPUs (AMD EPYC).", "r²SCAN single point with independent-particle optics (56 atoms, 24 k-points, 12-point k-mesh for the optics, 516 bands, k·p interpolation between the k-points): 2.1 min on 16 vCPUs (AMD EPYC).", "r²SCAN single point with independent-particle optics (56 atoms, 24 k-points, 1 k-point for the optics, 218 empty bands): 56 s on 16 vCPUs (AMD EPYC).", "Together these used 70 vCPU-minutes."]}}